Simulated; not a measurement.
{"formula": "Na2ScInBr6", "space_group": "R3", "property": "spin–orbit splittings at the band edges", "method": {"name": "r²SCAN with spin–orbit coupling", "program": "dft", "known_error": "In our tests on 11 semiconductors with no atom heavier than tellurium, r²SCAN's split-off energies were typically 5% under the measured ones (in Carrier and Wei, arXiv:cond-mat/0403409), while its gaps are usually too narrow, and its spin splittings have had only one test against measurement (Sakano et al., arXiv:1205.3005)."}, "notes": ["The bands, and so the gap, were made self-consistent with spin–orbit coupling, with no atom moved.", "Coordinates of k are in the reciprocal axes of the conventional cell.", "The remaining notes are on the crystal's structure and ground state.", "The gap of a halide in r²SCAN+rVV10 is typically 25 to 35% too narrow, by our tests."], "values": {"r²SCAN_gap_without_the_coupling_eV": 2.46, "r²SCAN_gap_with_the_coupling_eV": 2.44, "valence_top_at": "near k = (0.03, 0, 1.49)", "conduction_bottom_at": "near k = (0.53, −0.08, 0.32)", "valence_spin_splitting_meV": 4, "valence_spin_splitting_coefficient_α_eV_Å": 0.08, "conduction_spin_splitting_meV": 12, "conduction_spin_splitting_coefficient_α_eV_Å": 0.09}, "structure": {"cell": {"a": 7.281, "c": 20.045}, "sites": [["Na", "3a", 0, 0, 0], ["Na", "3a", 0, 0, 0.4803], ["Sc", "3a", 0, 0, 0.6706], ["In", "3a", 0, 0, 0.1894], ["Br", "9b", -0.0005, 0.3041, 0.7426], ["Br", "9b", 0.0395, 0.7326, 0.5879]], "relaxed_in": "r²SCAN+rVV10", "starting_structure": "a calculated one from the Alexandria database"}, "ground_state": {"method": "r²SCAN+rVV10", "program": "dft", "energy_above_hull_meV_per_atom": 38, "magnetic_order": "none"}, "notes_on_the_results": {"notes": ["Without the coupling, the conduction edge at the zone-boundary point k = (0.5, 0, 0.5) has three levels within 197 meV. With it, the second pair of levels there lies 97 meV higher than the first, and the third 202 meV higher. The closest fit to one threefold level has a split-off energy of 39 meV. That doesn't count as a value, since unrelated levels can fit so small an energy by chance.", "Without the coupling, the valence edge isn't a threefold level that lies clear of the other bands, so it gets no split-off energy.", "Spins at the valence edge: the band's two branches lie 4.3 meV apart. The edge lies 0.028 Å⁻¹ from the zone-boundary point k = (0, 0, 1.5), where time reversal makes them meet, and under 1 meV higher than the band there. Near that point they part by 2αk, with a linear coefficient α of 0.08 eV Å across [0 0 1] and next to nothing along it. The spins circle round the point at right angles to k, in Rashba's pattern. Their component along any one axis makes up at most 48% of their squared length, with each direction of k weighted by its splitting squared. Rashba's pattern makes up 95% of the spins' squared length, with the same weights.", "Spins at the conduction edge: the band's two branches lie 12 meV apart. The edge lies 0.093 Å⁻¹ from the zone-boundary point k = (0.5, 0, 0.5), where time reversal makes them meet, and 3.3 meV lower than the band there. Near that point they part by 2αk, with a linear coefficient α of 0.09 eV Å roughly along [2 0 −1], 0.07 along [1 2 0], and next to nothing at right angles to both. The spins mix Rashba's pattern with Dresselhaus's. Their component along any one axis makes up at most 59% of their squared length, with each direction of k weighted by its splitting squared. The points that are equivalent to it, or nearly, have other axes, and over them all the share is 45%. Rashba's pattern makes up 57% of the spins' squared length, with the same weights."]}, "run_times": {"this_property": ["r²SCAN single point, 2 runs (10 atoms): 11 s (50 k-points) and 18 s (5×5×5 k-mesh) on 4 vCPUs (Intel Xeon).", "r²SCAN single point with band energies, 3 runs (10 atoms, 50 k-points): from 9 s (bands at 7 k-points) to 24 s (bands at 38 k-points) on 4 vCPUs (Intel Xeon), summing to 45 s.", "r²SCAN+SOC single point with band energies (10 atoms, 50 k-points, with a search for the band edges over many further k-points): 30 s on 16 vCPUs (Intel Xeon).", "Together these used 13 vCPU-minutes."]}}